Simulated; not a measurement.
{"series": "the reactions of one O vacancy (at O70, a vacancy of O) in a stack of amorphous SiO₂ on amorphous InGaZnO₄ (model 2), by the reagent", "what_changes": "the reagent", "about": "These values are gathered from the members' own records, and the series may have further members that aren't given here. A pair of members is compared in the methods that have both. The methods disagree on it if two put it in opposite orders, each by more than any stated margin, and it's otherwise too close to tell if one is within that margin. Signs are counted likewise. A percentage is null where the mean size is within the margin. Agreement between methods doesn't show that they're right.", "quantities": [{"quantity": "the barrier from the start, in eV", "methods_and_checks": [{"for": ["H that leaves"], "about": "Plane-wave PAW DFT, with waves that fade out about a cutoff of 510 eV and end at 561, the one k-point (¼, ¼, ¼) and 0.01 eV of Gaussian smearing. A learned potential proposed each route, and r²SCAN and HSE06 each relaxed its ends and its elastic band, unless a member's note says otherwise. The other hybrids are single points on HSE06's path, and the other functionals on r²SCAN's. Each member has its own lowest route, so the partner atoms can differ, as well as what the series changes. A route has a start and an end. Each is this route's own local minimum, with the reactants or the products side by side, and their lowest form can lie well under it. Against 10 measured activation energies of H₂'s reaction with dangling bonds and of the H's loss, with zero-point terms, HSE06 was 0.35 eV off on average (16% of their size). That missed our marks, but beat predicting no change between like cases. The others' mean misses were: HISS 0.36 eV (17%), r²SCAN 0.39 eV (18%). At the Si and Ge of a channel, its barriers counted from H₂ in the gas were on average 0.33 eV too low (21%), and its energies to free an H atom 0.48 eV too high (18%). Some of the measured barriers count from H₂ dissolved in the oxide, which could move that first error by 0.1 eV (6%) either way. Those are all in Si, SiGe, SiC or SiO₂, and no other material's, passivant's or step's energy was checked."}, {"for": ["H₂"], "about": "Plane-wave PAW DFT, with waves that fade out about a cutoff of 510 eV and end at 561, the one k-point (¼, ¼, ¼) and 0.01 eV of Gaussian smearing. A learned potential proposed each route, and r²SCAN and HSE06 each relaxed its ends and its elastic band, unless a member's note says otherwise. The other hybrids are single points on HSE06's path, and the other functionals on r²SCAN's. Each member has its own lowest route, so the partner atoms can differ, as well as what the series changes. A route has a start and an end. Each is this route's own local minimum, with the reactants or the products side by side, and their lowest form can lie well under it. A site alone was relaxed once from the clean stack's structure, with no search for lower forms. Against 10 measured activation energies of H₂'s reaction with dangling bonds and of the H's loss, with zero-point terms, HSE06 was 0.35 eV off on average (16% of their size). That missed our marks, but beat predicting no change between like cases. The others' mean misses were: HISS 0.36 eV (17%), r²SCAN 0.39 eV (18%). At the Si and Ge of a channel, its barriers counted from H₂ in the gas were on average 0.33 eV too low (21%), and its energies to free an H atom 0.48 eV too high (18%). Some of the measured barriers count from H₂ dissolved in the oxide, which could move that first error by 0.1 eV (6%) either way. Those are all in Si, SiGe, SiC or SiO₂, and no other material's, passivant's or step's energy was checked."}], "members": [{"member": "H that leaves", "note": "The step is H in the O vacancy → the vacancy + H on a nearby anion, in a cell of charge +1. In HSE06 and r²SCAN the program warned that an end may lie above its minimum, which would make the barrier from it too low.", "HSE06": 1.38, "HISS": 1.64, "r²SCAN": 1.28}, {"member": "H₂", "note": "The step is the O vacancy + H₂ → 2 H on its cations. The two paths differ in whether In37–O139 and Ga8–O238 change, so some of the functionals' spread may come from that.", "HSE06": 0.56, "HISS": 0.53, "r²SCAN": 0.54, "r²SCAN+rVV10": 0.56, "RPBE": 0.87}], "agreement": {"margin": 0.05, "all methods": {"on_each_member's_sign": {"agree": 2, "disagree": 0}, "on_each_pair's_order": {"agree": 1, "disagree": 0}}, "HISS against HSE06": {"on_each_member's_sign": {"agree": 2, "disagree": 0}, "on_each_pair's_order": {"agree": 1, "disagree": 0}, "mean_difference": 0.115, "mean_absolute_difference_as_percent_of_the_mean_size": 14.9, "mean_absolute_difference_in_changes_between_members_as_percent_of_their_mean_size": 35.4}, "r²SCAN against HSE06": {"on_each_member's_sign": {"agree": 2, "disagree": 0}, "on_each_pair's_order": {"agree": 1, "disagree": 0}, "mean_difference": -0.06, "mean_absolute_difference_as_percent_of_the_mean_size": 6.2, "mean_absolute_difference_in_changes_between_members_as_percent_of_their_mean_size": 9.8}}}, {"quantity": "the reverse barrier, in eV", "methods_and_checks": [{"for": ["H that leaves"], "about": "Plane-wave PAW DFT, with waves that fade out about a cutoff of 510 eV and end at 561, the one k-point (¼, ¼, ¼) and 0.01 eV of Gaussian smearing. A learned potential proposed each route, and r²SCAN and HSE06 each relaxed its ends and its elastic band, unless a member's note says otherwise. The other hybrids are single points on HSE06's path, and the other functionals on r²SCAN's. Each member has its own lowest route, so the partner atoms can differ, as well as what the series changes. A route has a start and an end. Each is this route's own local minimum, with the reactants or the products side by side, and their lowest form can lie well under it. Against 10 measured activation energies of H₂'s reaction with dangling bonds and of the H's loss, with zero-point terms, HSE06 was 0.35 eV off on average (16% of their size). That missed our marks, but beat predicting no change between like cases. The others' mean misses were: HISS 0.36 eV (17%), r²SCAN 0.39 eV (18%). At the Si and Ge of a channel, its barriers counted from H₂ in the gas were on average 0.33 eV too low (21%), and its energies to free an H atom 0.48 eV too high (18%). Some of the measured barriers count from H₂ dissolved in the oxide, which could move that first error by 0.1 eV (6%) either way. Those are all in Si, SiGe, SiC or SiO₂, and no other material's, passivant's or step's energy was checked."}, {"for": ["H₂"], "about": "Plane-wave PAW DFT, with waves that fade out about a cutoff of 510 eV and end at 561, the one k-point (¼, ¼, ¼) and 0.01 eV of Gaussian smearing. A learned potential proposed each route, and r²SCAN and HSE06 each relaxed its ends and its elastic band, unless a member's note says otherwise. The other hybrids are single points on HSE06's path, and the other functionals on r²SCAN's. Each member has its own lowest route, so the partner atoms can differ, as well as what the series changes. A route has a start and an end. Each is this route's own local minimum, with the reactants or the products side by side, and their lowest form can lie well under it. A site alone was relaxed once from the clean stack's structure, with no search for lower forms. Against 10 measured activation energies of H₂'s reaction with dangling bonds and of the H's loss, with zero-point terms, HSE06 was 0.35 eV off on average (16% of their size). That missed our marks, but beat predicting no change between like cases. The others' mean misses were: HISS 0.36 eV (17%), r²SCAN 0.39 eV (18%). At the Si and Ge of a channel, its barriers counted from H₂ in the gas were on average 0.33 eV too low (21%), and its energies to free an H atom 0.48 eV too high (18%). Some of the measured barriers count from H₂ dissolved in the oxide, which could move that first error by 0.1 eV (6%) either way. Those are all in Si, SiGe, SiC or SiO₂, and no other material's, passivant's or step's energy was checked."}], "members": [{"member": "H that leaves", "note": "The step is H in the O vacancy → the vacancy + H on a nearby anion, in a cell of charge +1. In HSE06 and r²SCAN the program warned that an end may lie above its minimum, which would make the barrier from it too low.", "HSE06": 1.35, "HISS": 1.49, "r²SCAN": 1.13}, {"member": "H₂", "note": "The step is the O vacancy + H₂ → 2 H on its cations. The two paths differ in whether In37–O139 and Ga8–O238 change, so some of the functionals' spread may come from that.", "HSE06": 0.81, "HISS": 0.92, "r²SCAN": 0.84, "r²SCAN+rVV10": 0.86, "RPBE": 0.69}], "agreement": {"margin": 0.05, "all methods": {"on_each_member's_sign": {"agree": 2, "disagree": 0}, "on_each_pair's_order": {"agree": 1, "disagree": 0}}, "HISS against HSE06": {"on_each_member's_sign": {"agree": 2, "disagree": 0}, "on_each_pair's_order": {"agree": 1, "disagree": 0}, "mean_difference": 0.125, "mean_absolute_difference_as_percent_of_the_mean_size": 11.6, "mean_absolute_difference_in_changes_between_members_as_percent_of_their_mean_size": 5.6}, "r²SCAN against HSE06": {"on_each_member's_sign": {"agree": 2, "disagree": 0}, "on_each_pair's_order": {"agree": 1, "disagree": 0}, "mean_difference": -0.095, "mean_absolute_difference_as_percent_of_the_mean_size": 11.6, "mean_absolute_difference_in_changes_between_members_as_percent_of_their_mean_size": 46.3}}}, {"quantity": "the reaction energy, in eV", "methods_and_checks": [{"for": ["H that leaves"], "about": "Plane-wave PAW DFT, with waves that fade out about a cutoff of 510 eV and end at 561, the one k-point (¼, ¼, ¼) and 0.01 eV of Gaussian smearing. A learned potential proposed each route, and r²SCAN and HSE06 each relaxed its ends and its elastic band, unless a member's note says otherwise. The other hybrids are single points on HSE06's path, and the other functionals on r²SCAN's. Each member has its own lowest route, so the partner atoms can differ, as well as what the series changes. A route has a start and an end. Each is this route's own local minimum, with the reactants or the products side by side, and their lowest form can lie well under it. Against 10 measured activation energies of H₂'s reaction with dangling bonds and of the H's loss, with zero-point terms, HSE06 was 0.35 eV off on average (16% of their size). That missed our marks, but beat predicting no change between like cases. The others' mean misses were: HISS 0.36 eV (17%), r²SCAN 0.39 eV (18%). At the Si and Ge of a channel, its barriers counted from H₂ in the gas were on average 0.33 eV too low (21%), and its energies to free an H atom 0.48 eV too high (18%). Some of the measured barriers count from H₂ dissolved in the oxide, which could move that first error by 0.1 eV (6%) either way. Those are all in Si, SiGe, SiC or SiO₂, and no other material's, passivant's or step's energy was checked."}, {"for": ["H₂"], "about": "Plane-wave PAW DFT, with waves that fade out about a cutoff of 510 eV and end at 561, the one k-point (¼, ¼, ¼) and 0.01 eV of Gaussian smearing. A learned potential proposed each route, and r²SCAN and HSE06 each relaxed its ends and its elastic band, unless a member's note says otherwise. The other hybrids are single points on HSE06's path, and the other functionals on r²SCAN's. Each member has its own lowest route, so the partner atoms can differ, as well as what the series changes. A route has a start and an end. Each is this route's own local minimum, with the reactants or the products side by side, and their lowest form can lie well under it. A site alone was relaxed once from the clean stack's structure, with no search for lower forms. Against 10 measured activation energies of H₂'s reaction with dangling bonds and of the H's loss, with zero-point terms, HSE06 was 0.35 eV off on average (16% of their size). That missed our marks, but beat predicting no change between like cases. The others' mean misses were: HISS 0.36 eV (17%), r²SCAN 0.39 eV (18%). At the Si and Ge of a channel, its barriers counted from H₂ in the gas were on average 0.33 eV too low (21%), and its energies to free an H atom 0.48 eV too high (18%). Some of the measured barriers count from H₂ dissolved in the oxide, which could move that first error by 0.1 eV (6%) either way. Those are all in Si, SiGe, SiC or SiO₂, and no other material's, passivant's or step's energy was checked."}], "members": [{"member": "H that leaves", "note": "The step is H in the O vacancy → the vacancy + H on a nearby anion, in a cell of charge +1. In HSE06 and r²SCAN the program warned that an end may lie above its minimum, which would make the barrier from it too low.", "HSE06": 0.03, "HISS": 0.15, "r²SCAN": 0.16}, {"member": "H₂", "note": "The step is the O vacancy + H₂ → 2 H on its cations. The two paths differ in whether In37–O139 and Ga8–O238 change, so some of the functionals' spread may come from that.", "HSE06": -0.25, "HISS": -0.39, "r²SCAN": -0.3, "r²SCAN+rVV10": -0.29, "RPBE": 0.17}], "agreement": {"margin": 0.05, "all methods": {"on_each_member's_sign": {"agree": 0, "disagree": 1, "too_close_to_tell": 1}, "on_each_pair's_order": {"agree": 1, "disagree": 0}}, "HISS against HSE06": {"on_each_member's_sign": {"agree": 1, "disagree": 0, "too_close_to_tell": 1}, "on_each_pair's_order": {"agree": 1, "disagree": 0}, "mean_difference": -0.01, "mean_absolute_difference_as_percent_of_the_mean_size": 92.9, "mean_absolute_difference_in_changes_between_members_as_percent_of_their_mean_size": 92.9}, "r²SCAN against HSE06": {"on_each_member's_sign": {"agree": 1, "disagree": 0, "too_close_to_tell": 1}, "on_each_pair's_order": {"agree": 1, "disagree": 0}, "mean_difference": 0.04, "mean_absolute_difference_as_percent_of_the_mean_size": 64.3, "mean_absolute_difference_in_changes_between_members_as_percent_of_their_mean_size": 64.3}}}]}